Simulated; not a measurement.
{"formula": "Sr2HgO2I2", "space_group": "C2/m", "property": "spin–orbit splittings at the band edges", "method": {"name": "r²SCAN with spin–orbit coupling", "program": "dft", "known_error": "In our tests on 11 semiconductors with no atom heavier than tellurium, r²SCAN's split-off energies were typically 5% under the measured ones (in Carrier and Wei, arXiv:cond-mat/0403409), while its gaps are usually too narrow, and its spin splittings have had only one test against measurement (Sakano et al., arXiv:1205.3005)."}, "notes": ["The bands, and so the gap, were made self-consistent with spin–orbit coupling, with no atom moved.", "The crystal has an inversion, which with time reversal keeps every level twofold, so no band's spins are split.", "Coordinates of k are in the reciprocal axes of the conventional cell.", "The remaining notes are on the crystal's structure and ground state.", "The gap in r²SCAN+rVV10 is typically 20 to 30% too narrow, by our tests.", "With spin–orbit coupling a gap in r²SCAN+rVV10 is usually too narrow, so it needn't be nearer the real one than the gap without."], "structure": {"cell": {"a": 12.119, "b": 4.182, "c": 8.543, "beta": 123.5}, "sites": [["Sr", "4i", 0.1981, 0, 0.7845], ["Hg", "2a", 0, 0, 0], ["O", "4i", 0.1875, 0, 0.0653], ["I", "4i", 0.421, 0, 0.6359]], "relaxed_in": "r²SCAN+rVV10", "starting_structure": "a calculated one from the Alexandria database"}, "values": {"r²SCAN_gap_without_the_coupling_eV": 3.27, "r²SCAN_gap_with_the_coupling_eV": 3.16, "valence_top_at": "zone-boundary point k = (1, 0, 0)", "conduction_bottom_at": "Γ", "valence_spin_splitting_meV": 0, "valence_spin_splitting_coefficient_α_eV_Å": 0, "conduction_spin_splitting_meV": 0, "conduction_spin_splitting_coefficient_α_eV_Å": 0}, "ground_state": {"method": "r²SCAN+rVV10", "program": "dft", "energy_above_hull_meV_per_atom": 0, "magnetic_order": "none"}, "notes_on_the_results": {"notes": ["Without the coupling, neither edge is a threefold level that lies clear of the other bands, so no split-off energy is given."]}, "run_times": {"this_property": ["r²SCAN single point, 2 runs (7 atoms): 8 s (60 k-points) and 18 s (225 k-points) on 4 vCPUs (Intel Xeon).", "r²SCAN single point with band energies, 3 runs (7 atoms, 60 k-points): from 8 s (bands at 15 k-points) to 27 s (bands at 107 k-points) on 4 vCPUs (Intel Xeon), summing to 48 s.", "r²SCAN+SOC single point with band energies (7 atoms, 60 k-points, with a search for the band edges over many further k-points): 16 s on 16 vCPUs (Intel Xeon).", "Together these used 9.2 vCPU-minutes."]}}